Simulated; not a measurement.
{"formula": "K3Mg2VF9", "space_group": "P-3m1", "property": "electric field gradients and quadrupole couplings", "method": {"name": "r²SCAN+U (U = 1 eV on V)", "program": "dft", "known_error": "In our tests on 74 crystals, none a known magnet or with a U, 83 quadrupole couplings lay typically 10% from the measured ones, but small ones can be far off, and in four salts with nearly degenerate d orbitals Fe's Mössbauer splittings were mostly 1.6 to 3 times too large."}, "notes": ["The gradients are for atoms at rest. Vzz is the tensor's principal value of largest size. A coupling is the size of eQVzz/h, for the isotope's tabulated quadrupole moment Q (Stone, IAEA, INDC(NDS)-0833, 2021). A site's number counts its element's sites in the structure's order.", "The gradients are those of the magnetic state, whose order, uneven filling of the orbitals or slight distortion can give a site a gradient or an asymmetry that the structure's symmetry forbids. Where it makes a site's atoms differ, the largest is given. An NQR line leaves out the hyperfine field of that order, which would split it.", "The remaining notes are on the crystal's structure and ground state.", "In our tests on five chlorides and bromides, the gap in r²SCAN with a U was up to 1.5 eV too narrow. We have tested no fluoride, whose gap may be several eV too narrow.", "r²SCAN+U can choose the wrong magnetic order, or give one to a crystal that really has none."], "caution": "The crystal's structure or ground state is in some doubt; see the notes after the results.", "values": {"sites": {"K1": {"Vzz_1e21_V_per_m2": 0.064, "asymmetry": 0.0, "isotope": "39K", "quadrupole_coupling_size_MHz": 0.093, "highest_NQR_line_MHz": 0.047}, "K2": {"Vzz_1e21_V_per_m2": -0.01, "asymmetry": 0.0, "isotope": "39K", "quadrupole_coupling_size_MHz": 0.015, "highest_NQR_line_MHz": 0.007}, "Mg": {"Vzz_1e21_V_per_m2": 0.039, "asymmetry": 0.0, "isotope": "25Mg", "quadrupole_coupling_size_MHz": 0.186, "highest_NQR_line_MHz": 0.056}, "V": {"Vzz_1e21_V_per_m2": -0.118, "asymmetry": 0.0, "Vzz_axis": "along c", "isotope": "51V", "quadrupole_coupling_size_MHz": 0.148, "highest_NQR_line_MHz": 0.032}, "F1": {"Vzz_1e21_V_per_m2": 4.45, "asymmetry": 0.01}, "F2": {"Vzz_1e21_V_per_m2": 5.72, "asymmetry": 0.0}}}, "structure": {"cell": {"a": 5.696, "c": 6.987}, "sites": [["K", "1a", 0, 0, 0], ["K", "2d", "1/3", "2/3", 0.3359], ["Mg", "2d", "1/3", "2/3", 0.8396], ["V", "1b", 0, 0, 0.5], ["F", "3e", 0.5, 0, 0], ["F", "6i", 0.1708, 0.8292, 0.6731]], "relaxed_in": "r²SCAN+U (U = 1 eV on V)", "starting_structure": "a calculated one from the Alexandria database"}, "ground_state": {"method": "r²SCAN+U", "program": "dft", "energy_above_hull_meV_per_atom": 0, "magnetic_order": "ferromagnetic", "kind_of_order_is_decided_in_this_method": false}, "notes_on_the_results": {"notes": ["By Löwdin's projections, V's d orbitals hold 3.52 electrons, and dxy + dx²−y² − (dxz + dyz)/2 − dz² is +0.01, with z along the axis of Vzz. These counts move charge from anions to cations, so they compare only between sites with like neighbours, and to about 0.03 electron. A positive imbalance makes Vzz more positive, but uneven p orbitals, which aren't counted, often outweigh it.", "The remaining notes are on the crystal's structure and ground state.", "The magnetic order is undecided, since the lowest states are too close to rank with confidence.", "The gap depends on the order: in r²SCAN+U and on the same k-points, another state, with opposed spins and no net moment, has a gap that is 0.09 eV wider."]}, "run_times": {"this_property": ["r²SCAN+U single point with electric field gradients (15 atoms, 288 k-points, spin-polarised): 15 s on 16 vCPUs (Intel Xeon).", "r²SCAN+U single point (15 atoms, 288 k-points, spin-polarised): 21 s on 16 vCPUs (Intel Xeon).", "Together these used 9.6 vCPU-minutes."]}}